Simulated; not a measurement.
{"formula": "Pd4S", "space_group": "P-42_1c", "property": "surface energy and work function", "of": {"face": "(1 0 1)", "termination": "half a plane of Pd, with Pd at 0.42 Å beneath it as cut"}, "method": {"name": "r²SCAN on a slab", "program": "dft", "known_error": "In our r²SCAN tests, work functions were 0.2 eV too low on average and up to 0.7 (37 faces of 16 crystals), and five elements' mean surface energies within 21% of measurement; compounds' are untested."}, "notes": ["The surface stress is rough: in our test on one face of a metal, it went from 0.8 to 1.9 N/m with the mesh and the thickness.", "The cut leaves half of one plane on each side, and a face that ends in a whole plane can have very different values.", "The cut breaks 38.2 Pd–Pd (2.78 to 2.97 Å) and 10.2 Pd–S (2.34 to 2.49 Å) bonds per nm², for the two new faces together.", "The slab is bare and stoichiometric. A learned potential (PET-OMat) chose its cut and starting positions, from which r²SCAN relaxed it, with its middle held. A reconstruction may have been missed, and no other thickness was tried."], "values": {"surface_energy_J_per_m2": 1.34, "work_function_eV": 4.64, "tensile_surface_stress_averaged_over_directions_N_per_m": 0.5, "outer_atoms_move_out_from_slab_middle_A": {"Pd": {"least": -0.24, "greatest": -0.08}}}, "structure": {"cell": {"a": 5.151, "c": 5.616}, "sites": [["Pd", "8e", 0.1485, 0.2678, 0.3422], ["S", "2a", 0, 0, 0]], "relaxed_in": "r²SCAN", "starting_structure": "a calculated one from the Materials Project", "slab": {"atoms": 60, "thickness_A": 11.4, "surface_cell": {"a": 5.15, "b": 15.24, "gamma": 90.0}}}, "ground_state": {"method": "r²SCAN", "program": "dft", "energy_above_hull_meV_per_atom": 0, "magnetic_order": "none"}, "notes_on_the_results": {"notes": ["Another cut of this face gives 1.31 J/m², as the mean of its two sides."]}, "run_times": {"this_property": ["The learned potential PET-OMat, first guess at the structure, which DFT may not use (10 atoms): 9 s on 4 vCPUs (AMD EPYC).", "The learned potential PET-OMat, screening and relaxations of candidate slabs, 3 runs (at most 112 atoms): from 45 s (1 face) to 5.8 min (12 faces) on 16 vCPUs (Intel Xeon), summing to 7.9 min.", "r²SCAN relaxation in a fixed cell, 7 runs (cell with vacuum): from 7.1 min (30 atoms, 35 k-points, 6 steps) to 36 min (60 atoms, 21 k-points, 17 steps) on 16 vCPUs, summing to 2.1 h.", "r²SCAN single point, 14 runs: from 14 s (10 atoms, 1,452 k-points) to 21 min (60 atoms, 48 k-points, cell with vacuum) on 16 vCPUs, summing to 58 min.", "Together these used 52 vCPU-hours.", "These runs were for 7 cuts of its faces together."]}}